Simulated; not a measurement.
{"formula": "Sr2SiF8", "space_group": "C2/m", "property": "elastic stiffness", "method": {"name": "r²SCAN, from the stresses under strains of about 1% with the atoms relaxed, at 0 K", "program": "dft", "known_error": "In our tests of r²SCAN on semiconductors and insulators without moments, the bulk modulus was typically 6% from the measured one (167 crystals), and the shear modulus 4%, mostly too high (57)."}, "notes": ["The constants are the independent ones, in Voigt's notation, with x along a and y in the plane of a and b.", "The remaining notes are on the crystal's structure and ground state.", "The gap of a halide in r²SCAN is typically 25 to 35% too narrow, by our tests."], "structure": {"cell": {"a": 9.675, "b": 7.339, "c": 4.643, "beta": 109.6}, "sites": [["Sr", "4i", 0.333, 0, 0.6467], ["Si", "2a", 0, 0, 0], ["F", "4i", 0.1063, 0, 0.7849], ["F", "4i", 0.4056, 0, 0.1954], ["F", "8j", 0.1106, 0.1637, 0.2301]], "relaxed_in": "r²SCAN", "starting_structure": "a calculated one from the Alexandria database"}, "values": {"bulk_modulus_GPa": null, "shear_modulus_GPa": null, "young_modulus_GPa": null, "poisson_ratio": null, "elastically_stable": false, "elastic_constants_GPa": {"C11": 144, "C12": 14.3, "C13": 60.9, "C22": 114, "C23": 23.7, "C33": 140, "C44": 14.1, "C55": 48.6, "C66": 2.8, "C15": -9.2, "C25": 11.9, "C35": -1.1, "C46": 10.7}, "density_g_per_cm3": 3.8}, "ground_state": {"method": "r²SCAN", "program": "dft", "energy_above_hull_meV_per_atom": 37, "magnetic_order": "none"}, "notes_on_the_results": {"notes": ["The crystal is mechanically unstable, and has no moduli: a strain in the proportions ε₄ = −0.6, ε₆ = 1 lowers its energy."]}, "run_times": {"this_property": ["r²SCAN relaxation in a fixed cell for the elastic constants, 9 runs (11 atoms, 147 k-points): from 6 s (1 step) to 14 s (4 steps) on 16 vCPUs (AMD EPYC), summing to 96 s."]}}